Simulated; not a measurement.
{"formula": "La2UO6", "space_group": "Immm", "property": "relaxed structure and formation energy", "method": {"name": "r²SCAN", "program": "dft", "known_error": "On compounds of Pa to Cm in our tests, with or without rVV10, it missed over 50 measured formation enthalpies by 0.07 to 0.08 eV per atom and 147 volumes by 2.2% on average. Its competing phases and elements may have used any of our builds. Put on one zero, their energies agreed within 0.13 meV per atom in nine of ten, but about one magnetic run in fifty ended in another state."}, "notes": ["A learned potential took the relaxation's first steps, and DFT finished it. No distortion of lower symmetry was looked for, except any that an order of spins or orbitals brings, so the crystal may be unstable against one.", "The values with spin–orbit coupling rest on a further run, with no atom moved. All the others leave it out. With Pa to Cm we haven't tested the coupling's effect on the formation energy against measurement, and it can differ much between functionals and between programs.", "The hull is built from a list of measured and predicted phases of these elements, in the same method. Most of those were relaxed by a learned potential and then loosely by DFT, which in a few left the potential's cell as it was.", "In our tests the cohesive energies of Th to Cm missed by up to 1 eV per atom.", "A label such as O1 counts that element's sites, in the structure's order.", "The formation energy is relative to double hcp La, α-U and O₂ molecules.", "Our list of phases has no other structure of this formula, so none was compared.", "The relaxed crystal is itself among the listed phases, one from the Materials Project.", "Uranium has no stable isotope, so this crystal is radioactive.", "Where empty 5f levels set the gap, that in r²SCAN can be far narrower than a hybrid functional's, and we haven't tested it against measurement.", "With spin–orbit coupling a gap in r²SCAN is usually too narrow, so it needn't be nearer the real one than the gap without."], "structure": {"cell": {"a": 3.962, "b": 5.585, "c": 11.501}, "sites": [["La", "4i", 0, 0, 0.3363], ["U", "2a", 0, 0, 0], ["O", "4h", 0, 0.2793, 0.5], ["O", "8l", 0, 0.2321, 0.1486]], "relaxed_in": "r²SCAN", "before_relaxation": {"source": "a calculated one from the Materials Project", "space_group": "Immm", "cell": {"a": 3.95, "b": 5.581, "c": 11.492}, "sites": [["La", "4i", 0, 0, 0.3361], ["U", "2a", 0, 0, 0], ["O", "4h", 0, 0.2796, 0.5], ["O", "8l", 0, 0.2321, 0.1488]]}}, "values": {"formation_energy_eV_per_atom": -3.674, "energy_above_hull_meV_per_atom": 0, "cohesive_energy_eV_per_atom": 7.05, "band_gap_eV": 2.03, "gap_is_direct": false, "least_direct_gap_eV": 2.12, "density_g_per_cm3": 7.98, "volume_Å3_per_atom": 14.14, "magnetic_order": "none", "formation_energy_with_spin_orbit_eV_per_atom": -3.698, "band_gap_with_spin_orbit_eV": 1.92, "least_direct_gap_with_spin_orbit_eV": 1.99, "dimensions_of_bonding": 3, "is_polar": false, "nearest_neighbours_Å": {"U–O": 2.14, "La–O": 2.44}, "neighbours": {"La": "8 O (2 at 2.44, 4 at 2.49 and 2 at 2.52 Å) [LaO₈ cube]", "U": "8 O (4 at 2.14 and 4 at 2.33 Å) [UO₈ cube]", "O1": "2 U at 2.33 Å and 2 La at 2.44 Å", "O2": "1 U at 2.14 Å and 3 La (2 at 2.49 and 1 at 2.52 Å)"}, "shortest_distances_of_other_pairs_Å": {"La–La": 3.76, "La–U": 3.87, "U–U": 3.96}, "lowest_mixture_of_other_formulas": [{"formula": "La3U2O10", "space_group": "P-1", "share_of_atoms": 0.741, "formation_energy_eV_per_atom": -3.709, "structure_is_from": "the Materials Project"}, {"formula": "La6UO12", "space_group": "R-3", "share_of_atoms": 0.235, "formation_energy_eV_per_atom": -3.733, "structure_is_from": "the Materials Project"}, {"formula": "O2", "space_group": "C2/m", "share_of_atoms": 0.025, "formation_energy_eV_per_atom": -0.028, "structure_is_from": "the Materials Project"}], "energy_above_that_mixture_meV_per_atom": -51}, "notes_on_the_results": {"notes": ["Through its 8 O, La shares edges with 7 La and 5 U. Through its 8 O, U shares edges with 10 La and 2 U.", "No moments survive from a start with parallel spins.", "The band gap is indirect, from a point near k = (0.33, 0.5, 0) to the zone-boundary point k = (0.5, 0, 0.5). The least direct gap lies at a point near k = (0.45, 0.51, 0). Here k is in the reciprocal axes of the conventional cell."]}, "run_times": {"relaxation_and_ground_state": ["r²SCAN single point, 2 runs (9 atoms): 17 s (64 k-points, spin-polarised) and 19 s (320 k-points) on 4 vCPUs (Intel Xeon).", "r²SCAN relaxation (9 atoms, 64 k-points, 8 steps): 18 s on 4 vCPUs (AMD EPYC 9R45).", "r²SCAN single point with band energies, 3 runs (9 atoms, 64 k-points): from 5 s (bands at 17 k-points) to 20 s (bands at 98 k-points) on 4 vCPUs (Intel Xeon 6975P-C), summing to 32 s.", "r²SCAN single point (9 atoms, 48 k-points): 5 s on 4 vCPUs (AMD EPYC 9R45).", "r²SCAN+SOC single point with band energies, 2 runs (9 atoms, 48 k-points): 7 s (bands at 13 k-points) and 9 s (with a search for the band edges over many further k-points) on 16 vCPUs.", "Together these used 10 vCPU-minutes."]}}